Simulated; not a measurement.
{"formula": "HfTiInN", "space_group": "P-3m1", "property": "relaxed structure and formation energy", "method": {"name": "r²SCAN", "program": "dft", "known_error": "On compounds other than oxides and halides in our tests, it missed measured formation enthalpies by 0.06 eV per atom and volumes by 1.6% on average. Its competing phases and elements may have used any of our builds. Put on one zero, their energies agreed within 0.13 meV per atom in nine of ten, but about one magnetic run in fifty ended in another state."}, "notes": ["A learned potential took the relaxation's first steps, and DFT finished it. No distortion of lower symmetry was looked for, except any that an order of spins or orbitals brings, so the crystal may be unstable against one.", "The values with spin–orbit coupling rest on a further run, with no atom moved. All the others leave it out.", "The hull is built from a list of measured and predicted phases of these elements, in the same method. Most of those were relaxed by a learned potential and then loosely by DFT, which in a few left the potential's cell as it was.", "In our tests the cohesive energies of 22 transition metals missed by 0.4 eV per atom on average, and a compound carries its elements' errors in proportion.", "The states at the Fermi level are averaged over about 0.1 eV.", "A label such as N1 counts that element's sites, in the structure's order.", "Our list of phases has no other structure of this formula, so none was compared."], "values": {"formation_energy_eV_per_atom": -1.158, "energy_above_hull_meV_per_atom": 15, "cohesive_energy_eV_per_atom": 5.72, "band_gap_eV": 0.0, "states_at_fermi_level_per_eV_per_atom": 0.41, "unenhanced_sommerfeld_coefficient_mJ_per_K2_per_mol_of_atoms": 0.98, "density_g_per_cm3": 9.46, "volume_Å3_per_atom": 15.58, "magnetic_order": "none", "formation_energy_with_spin_orbit_eV_per_atom": -1.161, "band_gap_with_spin_orbit_eV": 0.0, "states_at_fermi_level_with_spin_orbit_per_eV_per_atom": 0.41, "dimensions_of_bonding": 3, "is_polar": false, "nearest_neighbours_Å": {"Ti–N": 2.11, "Hf–N": 2.23, "Ti–In": 2.98}, "neighbours": {"Hf": "3 N at 2.23 Å, 3 In at 3.09 Å and 9 Hf (3 at 3.14 and 6 at 3.16 Å)", "Ti": "3 N at 2.11 Å, 9 Ti (3 at 2.80 and 6 at 3.16 Å) and 3 In at 2.98 Å", "In": "3 Ti at 2.98 Å, 3 Hf at 3.09 Å and 6 In at 3.16 Å [anticuboctahedron]", "N1": "6 Hf at 2.23 Å [NHf₆ octahedron]", "N2": "6 Ti at 2.11 Å [NTi₆ octahedron, angles 83 to 97°]"}, "lowest_mixture_of_other_formulas": [{"formula": "Hf2InN", "space_group": "P6_3/mmc", "share_of_atoms": 0.5, "formation_energy_eV_per_atom": -1.136, "structure_is_by_analogy": true}, {"formula": "Ti2InN", "space_group": "P6_3/mmc", "share_of_atoms": 0.5, "formation_energy_eV_per_atom": -1.21, "structure_is_from": "the Materials Project"}], "energy_above_that_mixture_meV_per_atom": 15}, "structure": {"cell": {"a": 3.164, "c": 14.38}, "sites": [["Hf", "2d", "1/3", "2/3", 0.089], ["Ti", "2d", "1/3", "2/3", 0.4261], ["In", "2d", "1/3", "2/3", 0.7377], ["N", "1a", 0, 0, 0], ["N", "1b", 0, 0, 0.5]], "relaxed_in": "r²SCAN", "before_relaxation": {"source": "a calculated one, made by putting other elements into a structure from the Materials Project or the Crystallography Open Database and relaxing it with the learned potential PET-OMat", "space_group": "P-3m1", "cell": {"a": 3.19, "c": 14.38}, "sites": [["Hf", "2d", "1/3", "2/3", 0.0885], ["Ti", "2d", "1/3", "2/3", 0.4271], ["In", "2d", "1/3", "2/3", 0.7376], ["N", "1a", 0, 0, 0], ["N", "1b", 0, 0, 0.5]]}}, "notes_on_the_results": {"notes": ["Through its 3 N, Hf shares edges with 3 Hf, and corners with 9 Hf (Hf–N–Hf 90 to 180°). Through its 3 N, Ti shares edges with 3 Ti, and corners with 9 Ti (Ti–N–Ti 97 to 180°). That count leaves out In.", "The formation energy is relative to hcp Hf, ω-Ti (lower in r²SCAN than its usual form), tetragonal In and N₂ molecules.", "No lower state came from starting with parallel or opposed spins."]}, "run_times": {"relaxation_and_ground_state": ["r²SCAN single point, 9 runs: from 7 s (8 atoms, 288 k-points, spin-polarised, light settings) to 68 s (16 atoms, 144 k-points, spin-polarised, light settings) on 4 vCPUs, summing to 3.6 min.", "r²SCAN single point (8 atoms, 288 k-points, spin-polarised, light settings): 3 s on one H100 GPU.", "r²SCAN relaxation (8 atoms, 288 k-points, 5 steps): 22 s on 4 vCPUs (Intel Xeon Platinum 8175M).", "r²SCAN single point with band energies (8 atoms, 441 k-points, bands at 192 k-points): 16 s on 4 vCPUs (Intel Xeon 6975P-C).", "r²SCAN single point with density of states (8 atoms, 162 k-points, 1,296-point k-mesh for the density of states): 17 s on 4 vCPUs (Intel Xeon Platinum 8488C).", "r²SCAN+SOC single point with density of states (8 atoms, 162 k-points, 1,296-point k-mesh for the density of states): 34 s on 4 vCPUs (Intel Xeon 6975P-C).", "Together these used 20 vCPU-minutes and 3 s of an H100."]}}